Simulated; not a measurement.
{"formula": "K2Mn3F8", "space_group": "C2/m", "property": "electric field gradients and quadrupole couplings", "method": {"name": "r²SCAN+U (U = 1.7 eV on Mn)", "program": "dft", "known_error": "In our tests on 74 crystals, none a known magnet or with a U, 83 quadrupole couplings lay typically 10% from the measured ones, but small ones can be far off, and in four salts with nearly degenerate d orbitals Fe's Mössbauer splittings were mostly 1.6 to 3 times too large."}, "notes": ["The gradients are for atoms at rest. Vzz is the tensor's principal value of largest size. A coupling is the size of eQVzz/h, for the isotope's tabulated quadrupole moment Q (Stone, IAEA, INDC(NDS)-0833, 2021). A site's number counts its element's sites in the structure's order.", "The gradients are those of the magnetic state, whose order, uneven filling of the orbitals or slight distortion can give a site a gradient or an asymmetry that the structure's symmetry forbids. Where it makes a site's atoms differ, the largest is given. An NQR line leaves out the hyperfine field of that order, which would split it.", "The remaining notes are on the crystal's structure and ground state.", "In our tests on five chlorides and bromides, the gap in r²SCAN with a U was up to 1.5 eV too narrow. We have tested no fluoride, whose gap may be several eV too narrow.", "r²SCAN+U can choose the wrong magnetic order, or give one to a crystal that really has none."], "caution": "Some of these results are doubtful; see the notes after them.", "structure": {"cell": {"a": 12.371, "b": 6.632, "c": 5.585, "beta": 110.02}, "sites": [["K", "4i", 0.2777, 0, 0.8362], ["Mn", "2a", 0, 0, 0], ["Mn", "4h", 0, 0.2597, 0.5], ["F", "4i", 0.0921, 0, 0.4069], ["F", "4i", 0.3966, 0, 0.5348], ["F", "8j", 0.0976, 0.2159, 0.8861]], "relaxed_in": "r²SCAN+U (U = 1.7 eV on Mn)", "starting_structure": "a calculated one from the Alexandria database"}, "values": {"sites": {"K": {"Vzz_1e21_V_per_m2": -1.54, "asymmetry": 0.45, "isotope": "39K", "quadrupole_coupling_size_MHz": 2.24, "highest_NQR_line_MHz": 1.16}, "Mn1": {"Vzz_1e21_V_per_m2": 3.55, "asymmetry": 0.82, "Vzz_axis": "at 76° to its shortest bond (to F)", "isotope": "55Mn", "quadrupole_coupling_size_MHz": 28.3, "highest_NQR_line_MHz": 7.71}, "Mn2": {"Vzz_1e21_V_per_m2": 3.08, "asymmetry": 0.1, "Vzz_axis": "at 50° to its shortest bond (to F)", "isotope": "55Mn", "quadrupole_coupling_size_MHz": 24.6, "highest_NQR_line_MHz": 7.36}, "F1": {"Vzz_1e21_V_per_m2": -2.41, "asymmetry": 0.42}, "F2": {"Vzz_1e21_V_per_m2": -3.83, "asymmetry": 0.97}, "F3": {"Vzz_1e21_V_per_m2": -3.84, "asymmetry": 0.74}}}, "ground_state": {"method": "r²SCAN+U", "program": "dft", "energy_above_hull_meV_per_atom": 49, "magnetic_order": "ferromagnetic", "kind_of_order_is_decided_in_this_method": false}, "notes_on_the_results": {"notes": ["By Löwdin's projections, Mn1's d orbitals hold 5.20 electrons, and dxy + dx²−y² − (dxz + dyz)/2 − dz² is +0.02, with z along the axis of Vzz; Mn2's d orbitals hold 5.20 electrons, and dxy + dx²−y² − (dxz + dyz)/2 − dz² is +0.02, with z along the axis of Vzz. These counts move charge from anions to cations, so they compare only between sites with like neighbours, and to about 0.03 electron. A positive imbalance makes Vzz more positive, but uneven p orbitals, which aren't counted, often outweigh it.", "Where the asymmetry is near 1, Vzz's sign and axis say little.", "The remaining notes are on the crystal's structure and ground state.", "The magnetic order is undecided, since the lowest states are too close to rank with confidence.", "The gap depends on the order: in r²SCAN+U and on the same k-points, another state, with opposed spins and no net moment, has a gap that is 0.23 eV wider."]}, "run_times": {"this_property": ["r²SCAN+U single point with electric field gradients (13 atoms, 192 k-points, spin-polarised): 30 s on 16 vCPUs (Intel Xeon).", "r²SCAN+U single point (13 atoms, 192 k-points, spin-polarised): 39 s on 16 vCPUs (Intel Xeon).", "Together these used 18 vCPU-minutes."]}}